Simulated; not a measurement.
{"formula": "CsTi3O(PO4)(P2O7)2", "space_group": "Cm", "property": "effective masses", "method": {"name": "r²SCAN without spin–orbit coupling or phonons, as the bare bands' conductivity masses, averaged over each edge's carriers at 300 K", "program": "The DFT code and BoltzTraP2 26.3.1"}, "notes": ["A carrier's mass is the harmonic mean over directions.", "The distance to the next band is the least at one k-point, among the states within 0.1 eV of the edge.", "Values are capped at 50 mₑ. A heavier mass is only rough, and the interpolation's noise can make it far too light.", "Coordinates of k are in the reciprocal axes of the conventional cell.", "The remaining notes are on the crystal's structure and ground state.", "In a wide-gap oxide of Ti, V, Nb, Ta, Mo or W, the gap in r²SCAN is typically 0 to 15% below the measured edge of absorption, by our tests."], "caution": "Some of these results are doubtful; see the notes after them.", "values": {"electron_mass_mₑ": 15, "electron_masses_by_direction_mₑ": {"normal to the bc plane": 7.8, "along c": 16, "along b": "over 50"}, "electron_density_of_states_mass_mₑ": 15, "effective_density_of_conduction_states_at_300_K_per_cm3": 1.4e+21, "conduction_bottom_at": "near k = (0.4, 0, 0.24)", "distance_to_the_next_conduction_band_eV": 0.0, "hole_mass_mₑ": 5.2, "hole_masses_by_direction_mₑ": {"at 2° from c": 2.2, "at 2° from the normal to the bc plane": 11, "along b": 31}, "hole_density_of_states_mass_mₑ": 7.0, "effective_density_of_valence_states_at_300_K_per_cm3": 4.6e+20, "valence_top_at": "near k = (0.51, 0.03, −0.03)", "distance_to_the_next_valence_band_eV": 0.05}, "structure": {"cell": {"a": 9.378, "b": 14.194, "c": 6.338, "beta": 105.8}, "sites": [["Cs", "2a", -0.0006, 0, 0.002], ["Ti", "2a", 0.3319, 0, 0.6798], ["Ti", "4b", 0.2309, 0.3769, 0.3431], ["P", "2a", 0.4283, 0, 0.221], ["P", "4b", 0.0975, 0.185, 0.5246], ["P", "4b", 0.1338, 0.3537, 0.794], ["O", "2a", 0.3251, 0, 0.3718], ["O", "2a", 0.3287, 0, 0.9845], ["O", "2a", 0.7829, 0, 0.3394], ["O", "4b", 0.024, 0.4109, 0.2623], ["O", "4b", 0.0965, 0.2454, 0.7384], ["O", "4b", 0.1717, 0.2408, 0.3825], ["O", "4b", 0.1792, 0.0954, 0.6191], ["O", "4b", 0.2177, 0.3558, 0.0341], ["O", "4b", 0.2345, 0.3878, 0.6584], ["O", "4b", 0.4374, 0.3374, 0.4119], ["O", "4b", 0.4864, 0.0955, 0.7432]], "relaxed_in": "r²SCAN", "starting_structure": "a calculated one from the Materials Project"}, "ground_state": {"method": "r²SCAN", "program": "dft", "energy_above_hull_meV_per_atom": 0, "magnetic_order": "none"}, "notes_on_the_results": {"notes": ["Electrons, whose edge lies at a point near k = (0.4, 0, 0.24): 7.78 mₑ normal to the bc plane, 16.2 along c and 77 along b, with a harmonic mean of 14.8. Their density-of-states mass, with all bands and valleys, is 14.7 mₑ. At the edge's own wavevector, the next band lies 0.14 eV higher. Among the states within 0.1 eV of the edge, that vertical distance falls to zero."], "on_the_method": {"known_error": "We have no test on bands as narrow as its electrons' and holes', whose masses depend strongly on the functional, and whose real carriers often hop as small polarons."}}, "run_times": {"this_property": ["r²SCAN single point with band energies, 4 runs (28 atoms, 24 k-points): from 21 s (bands at 48 k-points) to 74 s (bands at 320 k-points) on 16 vCPUs (AMD EPYC), summing to 3.7 min.", "r²SCAN single point with band energies (28 atoms, 24 k-points, bands at 2 k-points): 24 s on 4 vCPUs (AMD EPYC).", "BoltzTraP2, band interpolation and Boltzmann transport (28 atoms, 12 bands, 287 irreducible k-points): 5 s on 4 vCPUs (AMD EPYC).", "Together these used 61 vCPU-minutes."]}}